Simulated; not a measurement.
{"formula": "MgZn2", "space_group": "P6_3/mmc", "property": "pair of antisites", "of": {"defect": "Mg and Zn on each other's sites", "charge": 0}, "method": {"name": "r²SCAN supercell, relaxed in a fixed cell", "program": "dft", "known_error": "It wasn't checked against measurement; in our tests larger cells changed it by up to 0.52 eV, and may change it by more where the two atoms aren't neighbours or leave their sites."}, "notes": ["Two nearby atoms of unlike elements, from among Mg and Zn, were exchanged in a supercell of 48 atoms that repeats every 9.9 Å, and all atoms were relaxed in the fixed cell.", "An element's sites are numbered in the order in which the structure lists them."], "values": {"energy_to_exchange_two_nearby_atoms_eV": 1.13}, "structure": {"cell": {"a": 5.131, "c": 8.426}, "sites": [["Mg", "4f", "1/3", "2/3", 0.0625], ["Zn", "2a", 0, 0, 0], ["Zn", "6h", 0.8307, 0.6614, 0.25]], "relaxed_in": "r²SCAN", "starting_structure": "a calculated one from the Materials Project"}, "ground_state": {"method": "r²SCAN", "program": "dft", "energy_above_hull_meV_per_atom": 0, "magnetic_order": "none"}, "notes_on_the_results": {"notes": ["The cheapest pair is Mg–Zn2 (3.01 Å), whose exchange takes 1.13 eV.", "The mean distance to the atoms that were nearest to each site goes from 3.05 to 3.04 Å with Zn on Mg's site (5 Mg and 11 Zn, which end at 2.95 to 3.15 Å) and from 2.57 to 2.64 Å with Mg on Zn2's site (6 Zn).", "A learned potential (PET-OMat) gave DFT its first guesses, and found no other low minimum by pushing the atoms around this pair, leaving aside any in which it goes back. Also relaxed: Mg–Zn1 (3.01 Å), 0.12 eV higher."]}, "run_times": {"this_property": ["The learned potential PET-OMat, relaxations of a supercell with an antisite pair (48 atoms, 2 defect positions): 35 s on 16 vCPUs (AMD EPYC).", "r²SCAN relaxation in a fixed cell, 3 runs (48 atoms, 3×3×3 k-mesh, 4 steps): 44 to 54 s each on 16 vCPUs (AMD EPYC), summing to 2.5 min.", "r²SCAN single point, 2 runs (12 atoms): 13 s (108 k-points) and 44 s (864 k-points) on 4 vCPUs (AMD EPYC).", "r²SCAN single point, 2 runs (48 atoms, 6×6×6 k-mesh): 4.1 to 4.5 min each on 16 vCPUs (AMD EPYC).", "Together these used 3.2 vCPU-hours.", "Its runs, timed or not, include those on the perfect crystal."]}}